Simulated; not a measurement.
{"formula": "Sr6AlMo3O14", "space_group": "C2", "property": "Bader charges", "method": {"name": "r²SCAN+U (U = 2.7 eV on Mo), with Bader's analysis of the density", "program": "our DFT code", "known_error": "In our tests on over 100 crystals, our DFT code's and VASP's mean charges of an element differed by 0.01 e in the median, and by about 0.3 e at most, in perchlorates, where our DFT code's match a calculation with all the electrons."}, "notes": ["Sites are numbered by element in the order of the structure's list, and are given only where an element's atoms differ by 0.05 e or more.", "A Bader charge is not an oxidation state: in a salt it's usually smaller, and in an alloy it also counts how the atoms share the space.", "Our own script averages the atoms' charges, and gives any maximum of the density on a bond between two like atoms of a non-metal or metalloid to those atoms.", "The remaining notes are on the crystal's structure and ground state.", "The gap in r²SCAN+U may be too narrow, but a U on Mo or W can also open a gap in a crystal that is really a metal.", "r²SCAN+U can choose the wrong magnetic order, or give one to a crystal that really has none.", "With a U, an order of the d orbitals can distort a crystal far more than it really does."], "structure": {"cell": {"a": 5.559, "b": 20.547, "c": 5.56, "beta": 90.8}, "sites": [["Sr", "2a", 0, 0, 0], ["Sr", "2a", 0, 0.176, 0], ["Sr", "2a", 0, 0.3741, 0], ["Sr", "2b", 0, 0.5006, 0.5], ["Sr", "2b", 0, 0.6764, 0.5], ["Sr", "2b", 0, 0.8695, 0.5], ["Al", "2a", 0, 0.5836, 0], ["Mo", "2a", 0, 0.7769, 0], ["Mo", "2b", 0, 0.0853, 0.5], ["Mo", "2b", 0, 0.2803, 0.5], ["O", "2a", 0, 0.4913, 0], ["O", "2a", 0, 0.6787, 0], ["O", "2a", 0, 0.8782, 0], ["O", "2b", 0, 0.1782, 0.5], ["O", "2b", 0, 0.3815, 0.5], ["O", "2b", 0, 0.9912, 0.5], ["O", "4c", 0.2082, 0.7772, 0.7164], ["O", "4c", 0.2235, 0.2784, 0.795], ["O", "4c", 0.2431, 0.5865, 0.2461], ["O", "4c", 0.2489, 0.586, 0.7561]], "relaxed_in": "r²SCAN+U (U = 2.7 eV on Mo)", "starting_structure": "a guess, made by putting other elements into another crystal's structure, and relaxing or resizing it with learned potentials"}, "values": {"mean_charges_e": {"Sr": 1.6, "Al": 2.59, "Mo": 2.4, "O": -1.39}, "charges_of_unlike_sites_e": {"Mo1": 2.57, "Mo2": 2.57, "Mo3": 2.08, "O1": -1.58, "O2": -1.43, "O3": -1.42, "O4": -1.29, "O5": -1.44, "O6": -1.34, "O7": -1.32, "O8": -1.28, "O9": -1.44, "O10": -1.44}, "mean_basin_volumes_Å3": {"Sr": 16.2, "Al": 3.2, "Mo": 9.7, "O": 13.4}}, "ground_state": {"method": "r²SCAN+U", "program": "our DFT code", "energy_above_hull_meV_per_atom": 4, "magnetic_order": "antiferromagnetic"}, "notes_on_the_results": {"notes": ["The remaining notes are on the crystal's structure and ground state.", "The crystal's relaxation began in space group Amm2 with 24 atoms in the primitive cell, and didn't keep that symmetry."]}, "run_times": {"this_property": ["Our DFT code, r²SCAN+U single point with Bader charges (48 atoms, 96 k-points, spin-polarised): 5.3 min on 16 vCPUs (AMD EPYC)."]}}